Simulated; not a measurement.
{"material": "amorphous SiO₂/largely crystalline HfO₂ with an oxide layer of 50% Gd and 50% La", "family": "dipole layers between amorphous silica and largely crystalline hafnia", "design": {"dopant": "La", "codopant": "Gd", "share": 50}, "added_cations_1e14_per_cm2": {"Gd": 3.63, "La": 3.63}, "method": "Learned potentials made this structure. NEP89 quenched the two films, and PET-MAD relaxed them, and then, with every mass set to 25 u, melted the middle of the stack at 5000 K, held it at 3200 K for 4.5 ps, cooled it to 1400 K in 9 ps and then to 100 K, and relaxed it. r²SCAN in VASP at 420 eV (PAW, Γ point, dipole correction) then relaxed it for up to 12 steps, towards 0.12 eV/Å. Atoms tagged 0 stayed where the potentials put them, and those tagged 2 moved as one body. A threshold shift is the vacuum step of a blank, which is the same stack with a layer of HfO₂, less this stack's. The learned potential is poor for open 4f shells, so it melted Y in place of Gd, and only the DFT relaxation tells the two apart. There Gd is trivalent, with its 4f electrons held in the core, so their levels are left out of the gap. Our DFT code has no PAW file of Eu, Gd or Yb with 4f in the core, so VASP calculated these cells. The undoped ones are our DFT code's.", "check_against_measurements": "This method missed its check: for six elements, differences between mean shifts were 0.32 V off, where 0.25 was allowed and predicting no change gives 0.44. That supports a large change's direction, and not its size. The other quantities are unchecked. Measured with Gd alone, in other stacks: about −0.35 V from a cap of unknown dose, though +0.11 V without the gate's silicon overlayer (Caraveo-Frescas et al., Applied Physics Letters, 2012).", "limits": "There is no silicon channel, gate metal or fixed charge, and the layer was put at the interface by hand. The potentials have no explicit long-range electrostatics. PET-MAD's energies favour large dipoles more than r²SCAN's do, so it probably exaggerates differences between layers. The slab's free faces can set its gap. The melt's height is fixed by an assumed volume for each oxide, which the added thickness mostly repeats.", "note": "This is one small glass. Its step scatters from glass to glass by 0.6 to 1.2 V, depending on the layer, so only the mean of many is a prediction. A state's shares are of its weight inside VASP's PAW spheres, and another division would give other shares.", "zero_of_the_shifts": "The blank only adds HfO₂ to HfO₂, which should shift nothing, yet its vacuum step lies 0.26 ± 0.05 V from that of the stack with no layer, for an unknown cause. So the zero of these shifts is unsure by about that much, and those from the blank were mostly more negative than the measured ones.", "threshold_shift_of_all_cells_V": {"mean": -0.617, "standard_error": 0.077, "cells": 128, "mean_from_the_stack_with_no_layer": -0.352}, "r2SCAN": {"vacuum_step_hafnia_less_silica_eV": -1.221, "slab_gap_eV": 3.954, "highest_filled_state_shares": {"O": 0.94, "Si": 0.0, "Hf": 0.02, "Gd": 0.02, "La": 0.02}, "lowest_empty_state_shares": {"O": 0.14, "Si": 0.0, "Hf": 0.86, "Gd": 0.0, "La": 0.0}, "threshold_shift_V": -0.469, "largest_force_left_eV_per_angstrom": 0.135, "dopants": {"Gd": {"effective_coordination_number": 5.55, "oxygen_bond_angstrom": 2.296, "share_of_its_oxygens_on_Si": 0.35, "share_of_its_oxygens_on_Hf": 0.65}, "La": {"effective_coordination_number": 5.32, "oxygen_bond_angstrom": 2.421, "share_of_its_oxygens_on_Si": 0.44, "share_of_its_oxygens_on_Hf": 0.56}}, "Si_O_Si_bridges": 40, "oxygens_on_one_Si": 15, "O_O_bonds": 0}, "structure_from_the_learned_potentials": {"cell_angstrom": [10.5, 10.5, 29.0], "elements": "O O O O O O O O O Si O O Si Si O Si Si Si O O O O O O O Si O O O O O Si O O O O O O O O O O Si Si Si O Si O O O Si O O O Si Si O O Si Si Si O Si O Si Si O O Si O Si Si O Hf O O O O O O O Hf Hf O O O Hf Hf O Hf O O O Hf Hf O Hf O O O Hf O O O O O O Hf O O O O Hf O O Hf O Hf Hf O O O O Hf O Hf O O O O O Hf O Hf Hf O Hf Hf O Hf O Hf O O O Gd La O Gd O La O O Gd La Gd O O O O O O O La", "tags": "10010001001010111010110111011000110111100011001000000010111011111011000022212112122111212112221111111212121121222111112212211211122222122122212211111111111111111111", "positions_angstrom": [[4.456, 2.985, 8.578], [7.977, 2.748, 6.73], [0.426, 9.484, 7.312], [3.607, 6.661, 11.665], [2.584, 2.646, 5.603], [4.185, 0.449, 6.064], [9.515, 9.741, 5.126], [1.768, 5.794, 9.827], [2.039, 4.202, 7.629], [7.746, 1.691, 7.926], [3.154, 1.722, 12.133], [6.371, 1.012, 7.469], [3.241, 1.893, 8.885], [0.568, 9.525, 5.686], [10.144, 1.452, 14.794], [5.093, 4.398, 9.117], [2.136, 5.826, 11.398], [9.56, 9.828, 8.1], [6.398, 10.264, 10.101], [1.297, 8.131, 5.189], [8.556, 6.067, 10.029], [3.997, 0.638, 9.528], [8.597, 4.931, 5.489], [10.363, 9.548, 12.428], [7.475, 2.101, 9.49], [5.162, 5.777, 11.731], [0.085, 3.268, 6.101], [8.273, 8.346, 11.433], [0.8, 3.805, 14.937], [8.351, 9.051, 7.345], [9.152, 0.88, 7.93], [5.559, 10.349, 6.722], [5.452, 5.568, 13.244], [8.312, 5.976, 12.634], [2.138, 6.81, 7.364], [2.215, 2.645, 9.875], [9.779, 9.478, 9.67], [6.17, 1.765, 11.859], [0.896, 6.377, 12.227], [9.245, 4.48, 8.073], [2.243, 1.184, 7.755], [7.773, 6.522, 7.44], [7.866, 6.811, 11.324], [3.775, 8.45, 11.979], [9.147, 3.828, 6.564], [1.614, 5.299, 5.306], [5.437, 9.074, 14.574], [8.038, 7.598, 5.103], [1.598, 0.23, 5.353], [6.657, 4.666, 8.699], [1.607, 3.85, 6.111], [4.051, 5.562, 8.622], [10.165, 6.702, 6.469], [6.602, 9.758, 5.582], [7.101, 1.093, 10.749], [1.216, 6.734, 6.029], [0.651, 2.399, 12.034], [9.772, 2.947, 17.014], [4.968, 9.851, 9.49], [2.69, 1.112, 6.186], [9.944, 2.925, 15.403], [4.25, 8.962, 15.766], [9.28, 9.606, 11.243], [4.251, 8.782, 10.468], [2.126, 2.744, 11.471], [8.066, 5.465, 8.62], [4.963, 4.488, 10.759], [8.49, 0.528, 11.374], [8.619, 6.443, 6.067], [5.19, 9.317, 7.954], [2.451, 5.576, 8.377], [8.099, 9.102, 5.733], [5.482, 3.877, 22.08], [4.012, 7.377, 23.467], [2.717, 2.13, 23.842], [6.76, 5.617, 20.227], [5.159, 9.127, 23.893], [9.24, 5.37, 19.383], [1.466, 1.921, 20.245], [8.012, 3.878, 21.89], [6.669, 8.142, 14.97], [6.599, 5.627, 22.37], [1.348, 2.13, 22.367], [8.78, 3.877, 14.696], [4.138, 10.352, 18.046], [3.726, 2.146, 16.863], [1.349, 9.129, 22.365], [3.401, 6.993, 16.344], [10.41, 2.127, 23.894], [2.881, 0.274, 19.715], [7.113, 9.116, 20.217], [2.718, 9.132, 23.84], [2.716, 5.633, 23.841], [4.012, 0.377, 23.47], [7.991, 3.89, 19.765], [3.928, 1.988, 19.848], [2.719, 3.725, 19.768], [5.192, 5.863, 16.339], [6.899, 3.966, 18.049], [2.941, 1.358, 14.596], [3.06, 0.238, 16.278], [2.762, 7.379, 21.882], [1.574, 9.166, 20.218], [5.157, 5.626, 23.892], [1.334, 3.629, 18.383], [7.967, 5.63, 23.846], [6.758, 2.156, 20.223], [4.818, 1.677, 13.365], [0.232, 3.879, 22.08], [4.368, 7.256, 18.495], [0.233, 7.379, 22.079], [10.411, 9.129, 23.893], [9.263, 7.378, 23.472], [9.254, 2.33, 19.824], [9.5, 0.218, 18.5], [5.716, 5.648, 18.266], [2.528, 5.283, 16.779], [2.691, 7.568, 19.695], [4.011, 3.876, 23.47], [8.012, 0.378, 21.888], [9.791, 7.78, 18.714], [7.969, 2.13, 23.847], [8.014, 7.377, 21.888], [0.237, 1.927, 18.513], [1.92, 5.71, 20.133], [6.6, 2.129, 22.372], [4.362, 4.362, 18.893], [1.948, 7.739, 17.736], [1.644, 0.496, 17.861], [2.762, 0.379, 21.884], [5.484, 0.379, 22.08], [9.265, 0.377, 23.471], [0.234, 0.378, 22.076], [1.348, 5.63, 22.366], [5.591, 9.042, 18.746], [5.159, 2.128, 23.897], [6.6, 9.128, 22.37], [8.008, 0.548, 19.748], [5.486, 7.378, 22.079], [9.262, 3.878, 23.474], [7.968, 9.131, 23.845], [8.29, 7.183, 19.733], [2.76, 3.879, 21.886], [10.41, 5.629, 23.895], [6.258, 6.738, 11.029], [3.076, 3.629, 15.445], [10.413, 9.151, 17.012], [1.493, 9.706, 15.273], [1.169, 0.617, 13.413], [5.578, 0.19, 14.47], [10.1, 4.397, 12.866], [4.934, 3.257, 14.372], [4.95, 8.576, 13.059], [0.972, 7.88, 13.901], [7.038, 5.872, 14.765], [5.362, 2.175, 18.265], [2.366, 4.311, 11.949], [6.932, 7.405, 18.246], [2.425, 9.072, 12.485], [4.184, 9.129, 20.186], [2.697, 6.854, 14.565], [6.651, 0.284, 18.302], [10.247, 7.187, 15.65], [0.35, 5.651, 17.456]]}, "structure_after_r2SCAN": {"cell_angstrom": [10.5, 10.5, 29.0], "elements": "O O O O O O O O O Si O O Si Si O Si Si Si O O O O O O O Si O O O O O Si O O O O O O O O O O Si Si Si O Si O O O Si O O O Si Si O O Si Si Si O Si O Si Si O O Si O Si Si O Hf O O O O O O O Hf Hf O O O Hf Hf O Hf O O O Hf Hf O Hf O O O Hf O O O O O O Hf O O O O Hf O O Hf O Hf Hf O O O O Hf O Hf O O O O O Hf O Hf Hf O Hf Hf O Hf O Hf O O O Gd La O Gd O La O O Gd La Gd O O O O O O O La", "tags": "10010001001010111010110111011000110111100011001000000010111011111011000022212112122111212112221111111212121121222111112212211211122222122122212211111111111111111111", "positions_angstrom": [[4.474, 2.968, 8.443], [7.977, 2.748, 6.73], [0.426, 9.484, 7.312], [3.547, 6.561, 11.599], [2.584, 2.646, 5.603], [4.185, 0.449, 6.064], [9.515, 9.741, 5.126], [1.736, 5.747, 9.808], [2.039, 4.202, 7.629], [7.746, 1.691, 7.926], [3.354, 1.768, 12.205], [6.371, 1.012, 7.469], [3.288, 1.882, 8.853], [0.568, 9.525, 5.686], [10.092, 1.122, 14.611], [5.089, 4.366, 9.05], [2.067, 5.735, 11.381], [9.56, 9.828, 8.1], [6.396, 10.219, 10.113], [1.297, 8.131, 5.189], [8.517, 6.024, 10.051], [4.03, 0.631, 9.517], [8.597, 4.931, 5.489], [10.343, 9.363, 12.378], [7.484, 2.062, 9.511], [5.057, 5.612, 11.702], [0.085, 3.268, 6.101], [8.207, 8.227, 11.461], [0.799, 3.428, 14.831], [8.351, 9.051, 7.345], [9.152, 0.88, 7.93], [5.559, 10.349, 6.722], [5.196, 5.228, 13.202], [8.239, 5.764, 12.643], [2.138, 6.81, 7.364], [2.335, 2.645, 9.892], [9.729, 9.384, 9.648], [6.267, 1.682, 11.935], [0.764, 6.191, 12.168], [9.245, 4.48, 8.073], [2.243, 1.184, 7.755], [7.773, 6.522, 7.44], [7.81, 6.683, 11.38], [3.738, 8.314, 11.92], [9.147, 3.828, 6.564], [1.614, 5.299, 5.306], [5.453, 8.736, 14.544], [8.038, 7.598, 5.103], [1.598, 0.23, 5.353], [6.657, 4.666, 8.699], [1.607, 3.85, 6.111], [4.051, 5.562, 8.622], [10.165, 6.702, 6.469], [6.602, 9.758, 5.582], [7.13, 1.026, 10.762], [1.216, 6.734, 6.029], [0.78, 2.238, 11.974], [9.707, 2.53, 16.875], [4.968, 9.82, 9.494], [2.69, 1.112, 6.186], [9.923, 2.567, 15.269], [4.247, 8.65, 15.737], [9.237, 9.467, 11.226], [4.241, 8.731, 10.439], [2.265, 2.676, 11.493], [8.066, 5.465, 8.62], [4.908, 4.364, 10.68], [8.513, 0.422, 11.358], [8.619, 6.443, 6.067], [5.19, 9.317, 7.954], [2.451, 5.576, 8.377], [8.099, 9.102, 5.733], [5.33, 3.429, 21.956], [3.86, 6.93, 23.344], [2.564, 1.683, 23.718], [6.594, 5.179, 20.122], [5.006, 8.679, 23.769], [9.059, 4.94, 19.271], [1.311, 1.504, 20.143], [7.859, 3.431, 21.766], [6.556, 7.628, 14.869], [6.446, 5.179, 22.247], [1.195, 1.682, 22.244], [8.773, 3.565, 14.591], [4.039, 10.012, 17.975], [3.462, 1.816, 16.824], [1.197, 8.681, 22.241], [3.293, 6.681, 16.273], [10.258, 1.679, 23.77], [2.736, -0.135, 19.618], [6.951, 8.679, 20.107], [2.565, 8.684, 23.716], [2.563, 5.185, 23.717], [3.86, -0.071, 23.346], [7.823, 3.464, 19.657], [3.778, 1.575, 19.755], [2.585, 3.302, 19.662], [4.992, 5.434, 16.261], [6.758, 3.575, 17.929], [3.136, 0.892, 14.5], [2.97, -0.119, 16.226], [2.61, 6.931, 21.759], [1.441, 8.737, 20.12], [5.004, 5.179, 23.769], [1.212, 3.218, 18.285], [7.814, 5.182, 23.723], [6.613, 1.72, 20.112], [4.974, 1.39, 13.473], [0.08, 3.432, 21.957], [4.241, 6.836, 18.418], [0.081, 6.932, 21.956], [10.258, 8.681, 23.769], [9.11, 6.931, 23.349], [9.09, 1.93, 19.676], [9.384, -0.18, 18.433], [5.56, 5.227, 18.178], [2.394, 4.985, 16.696], [2.572, 7.154, 19.605], [3.858, 3.429, 23.347], [7.86, -0.069, 21.764], [9.651, 7.351, 18.665], [7.816, 1.683, 23.724], [7.861, 6.93, 21.765], [0.107, 1.537, 18.417], [1.795, 5.285, 20.011], [6.447, 1.681, 22.249], [4.212, 3.949, 18.787], [1.87, 7.42, 17.666], [1.524, 0.111, 17.816], [2.609, -0.069, 21.76], [5.332, -0.069, 21.957], [9.112, -0.07, 23.348], [0.081, -0.069, 21.953], [1.195, 5.183, 22.243], [5.46, 8.624, 18.634], [5.006, 1.68, 23.774], [6.448, 8.681, 22.246], [7.873, 0.125, 19.64], [5.334, 6.93, 21.956], [9.11, 3.43, 23.35], [7.815, 8.683, 23.722], [8.126, 6.747, 19.627], [2.607, 3.431, 21.762], [10.257, 5.181, 23.771], [6.193, 6.602, 11.122], [3.099, 3.384, 15.384], [10.355, 8.764, 17.023], [1.426, 9.436, 15.252], [1.23, 0.399, 13.301], [5.768, -0.169, 14.461], [10.045, 4.14, 12.767], [5.189, 2.882, 14.614], [4.884, 8.4, 13.017], [0.822, 7.669, 13.87], [6.832, 5.298, 14.704], [5.227, 1.746, 18.133], [2.378, 4.253, 11.96], [6.784, 6.97, 18.144], [2.368, 8.904, 12.411], [4.041, 8.712, 20.058], [2.611, 6.633, 14.492], [6.556, -0.171, 18.188], [10.21, 6.841, 15.632], [0.23, 5.252, 17.395]]}, "run_times": ["melt and quench of 2 cells with the learned potential PET-MAD, 64 runs (164 atoms): 2,233 to 5,214 s each on 4 vCPUs (AMD EPYC, Intel Xeon).", "r²SCAN relaxation in VASP, 128 runs (164 atoms): 1,324 to 6,794 s each on 16 vCPUs (AMD EPYC, Intel Xeon).", "HSE06 single point in VASP, 4 runs (164 atoms): 1,535 to 2,508 s each on 16 vCPUs (AMD EPYC)."]}